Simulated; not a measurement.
{"formula": "Mn2Zr3Se8", "space_group": "C2/m", "property": "altermagnetism and spin splitting", "method": {"name": "r²SCAN+rVV10", "program": "dft", "known_error": "Its classing of a given order agreed with a second analysis for all 137 antiferromagnets in our tests, so it is as sure as the calculated order and structure."}, "notes": ["The remaining notes are on the crystal's structure and ground state.", "Without a U, the gap in r²SCAN+rVV10 of a compound with moments on an open d shell can be several times too narrow.", "r²SCAN+rVV10 can choose the wrong magnetic order, or give one to a crystal that really has none."], "caution": "The crystal's structure or ground state is in some doubt; see the notes after the results.", "values": {"is_altermagnet": false, "largest_spin_moment_within_a_sphere_μB": 4.32}, "structure": {"cell": {"a": 13.296, "b": 7.658, "c": 6.62, "beta": 110.38}, "sites": [["Mn", "4i", 0.2524, 0, 0.4919], ["Zr", "2a", 0, 0, 0], ["Zr", "4h", 0, 0.2607, 0.5], ["Se", "4i", 0.1245, 0, 0.7567], ["Se", "4i", 0.3741, 0, 0.2542], ["Se", "8j", 0.125, 0.2455, 0.2543]], "relaxed_in": "r²SCAN+rVV10", "starting_structure": "a calculated one from the Alexandria database"}, "ground_state": {"method": "r²SCAN+rVV10", "program": "dft", "energy_above_hull_meV_per_atom": 51, "magnetic_order": "antiferromagnetic"}, "notes_on_the_results": {"notes": ["In the calculated order, spins are opposed in all of the Mn–Mn pairs at 3.83 Å. The real crystal's pattern can be another.", "It isn't an altermagnet, since a translation takes one spin's atoms to the other's, which makes the two spins' bands the same at every k-point. None of the orders that were searched is one.", "The remaining notes are on the crystal's structure and ground state.", "The crystal's relaxation moved far from the starting structure."]}}